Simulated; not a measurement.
{"formula": "MgNi4O5(O2)2", "space_group": "P2/c", "property": "magnetic ground state among collinear orders", "method": {"name": "r²SCAN", "program": "dft", "known_error": "On insulators without a U in our tests, it told rightly whether a magnet has a net moment or is an antiferromagnet in 124 of 135, missed measured ordered moments by 0.4 μB on average, and gave an order to 9 of 22 that really have none. Its competing phases and elements may have used any of our builds. Put on one zero, their energies agreed within 0.13 meV per atom in nine of ten, but about one magnetic run in fifty ended in another state."}, "notes": ["The moments are spins alone, and a site's is that within a sphere whose radius is about 0.4 of its atom's shortest bond.", "A label such as Ni1 counts that element's sites, in the structure's order."], "caution": "Some of these results are doubtful; see the notes after them.", "values": {"magnetic_order": "antiferromagnetic", "kind_of_order_is_decided_in_this_method": true, "net_moment_μB_per_formula_unit": 0.0, "site_moments_μB": {"Ni1": [0.75, -0.75], "Ni2": [1.62, -1.62], "O2": [0.07, -0.07], "O3": [0.14, -0.14], "O4": [0.32, -0.32], "O5": [0.22, -0.22]}, "list_of_orders": [{"order": "the ground state's order (spins opposed in all of the Ni1–Ni1 pairs at 2.70 Å, half of the Ni1–Ni2 pairs at 2.80 Å, none of the Ni2–Ni2 pairs at 2.83 Å, all of the Ni1–Ni2 pairs at 3.57 Å, all of the Ni1–Ni1 pairs at 3.71 Å and all of the Ni2–Ni2 pairs at 3.98 Å)", "energy_meV_per_magnetic_atom": -25}, {"order": "spins opposed in none of the Ni1–Ni1 pairs at 2.70 Å, half of the Ni1–Ni2 pairs at 2.80 Å, none of the Ni2–Ni2 pairs at 2.83 Å, none of the Ni1–Ni2 pairs at 3.57 Å, all of the Ni1–Ni1 pairs at 3.71 Å and all of the Ni2–Ni2 pairs at 3.98 Å", "energy_meV_per_magnetic_atom": -22}, {"order": "spins opposed in none of the Ni1–Ni1 pairs at 2.70 Å, half of the Ni1–Ni2 pairs at 2.80 Å, all of the Ni2–Ni2 pairs at 2.83 Å, all of the Ni1–Ni2 pairs at 3.57 Å, all of the Ni1–Ni1 pairs at 3.71 Å and all of the Ni2–Ni2 pairs at 3.98 Å", "energy_meV_per_magnetic_atom": -6.4}, {"order": "parallel spins", "energy_meV_per_magnetic_atom": 0}]}, "structure": {"cell": {"a": 7.833, "b": 5.264, "c": 11.231, "beta": 132.57}, "sites": [["Mg", "2e", 0, 0.2153, 0.25], ["Ni", "4g", 0.2082, 0.4846, 0.0434], ["Ni", "4g", 0.3573, 0.3901, 0.8438], ["O", "2f", 0.5, 0.5595, 0.25], ["O", "4g", 0.0925, 0.4275, 0.1425], ["O", "4g", 0.215, 0.1382, 0.9831], ["O", "4g", 0.2229, 0.1217, 0.8678], ["O", "4g", 0.3134, 0.3773, 0.4544]], "relaxed_in": "r²SCAN", "starting_structure": "a calculated one from the Alexandria database"}, "ground_state": {"method": "r²SCAN", "program": "dft", "energy_above_hull_meV_per_atom": 272}, "notes_on_the_results": {"notes": ["By their coarse meshes of k-points, the list's energies can be several meV off.", "In r²SCAN+U the crystal comes out ferromagnetic instead.", "The crystal's relaxation moved far from the starting structure.", "Spins are opposed in all of the Ni1–Ni1 pairs at 2.70 Å and in half of the Ni1–Ni2 pairs at 2.80 Å. The pairs that O bridges at over 140° are Ni–O–Ni at 3.71 Å (156°) and 3.98 Å (165°), all opposed.", "This is the lowest state found from 71 collinear starts. The list's distances and energies, per Ni, are from rougher runs with fewer k-points, on one structure close to the final one. With the two compared states relaxed and with the full k-points, this state lies 8.8 meV per Ni below parallel spins. The list leaves out further states, from −5.8 up.", "Without a U, the gap in r²SCAN of a compound with moments on an open d shell can be several times too narrow."]}}